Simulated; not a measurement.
{"property": "energy of a planar fault in a random alloy", "host": "CdTe", "host_structure": "zinc-blende", "alloy": "Cd(1−x)Mg(x)Te at x = 0.5", "fault": "intrinsic stacking fault on (1 1 1)", "series": ["The intrinsic stacking fault on (1 1 1) in zinc-blende Cd(1−x)Mg(x)Te"], "definition": "The energy is the excess over the same cell before it slips, for each unit of area. It's the mean over six planes, each slipped in turn in its three directions, with no atoms changing places, and so with no segregation. The alloy is taken as random, in the host's structure, and needn't be stable so.", "method": "r²SCAN, with plane waves and PAW, in a leaning periodic cell of 144 atoms with no vacuum, and one fault in its 23 Å. The cell is a special quasirandom one of our own making, with as many guests in each plane, annealed so that their pairs, and the changes in those on slipping, are near a random alloy's. Its volume and atoms were relaxed. After each slip the atoms and the cell's height relaxed again. The plane waves faded out smoothly about a cutoff of 390 eV, with Gaussian smearing of 0.02 eV, and energies are taken to zero width. The k-mesh was 2×2×1, shifted off Γ. The DFT code's search for lower electronic states ran on each final structure, and included magnetic ones. HSE06 and PBEsol repeated every slip as single points on r²SCAN's structures, at 300 and 300 eV. The structures were scaled by 0.990 for PBEsol, which brings the pure host to that functional's own volume. There is no spin–orbit coupling, and no vibration or temperature. r²SCAN took 3 such cells, from different seeds, and the energy is their mean. The other methods took the first alone, and add r²SCAN's change from that to the mean. The details below are the first's.", "known_errors": "The changes from the pure host missed their check against six measured alloys, of Cu, Ag, Ni and Ge. All fell, as measured, but five fell too far, and the median error was 91% (19 mJ/m²). In Cu that can take the energy below zero, where the measured ones stay positive. The one semiconductor was GeSi, whose measured change is within its own error. Real alloys needn't be random. Denser k-meshes moved three metallic alloys' energies by about 2 mJ/m² or less, which is up to a third of a small one. Six pure metals in this short cell were within 3 mJ/m² of their own records, which is 16% for Ag. Dilute cells from different seeds can be alike, and then understate the error.", "fault_energy_mJ_per_m2": {"r2SCAN": 3.3, "HSE06": 2.9, "PBEsol": 3.1}, "agreement": "A method is within 3 of zero, so the sign is unsure. They span 0.4, or 13% of their mean size.", "by_cell_r2SCAN_mJ_per_m2": [3.3, 3.3, 3.3], "by_slip_mJ_per_m2": {"r2SCAN": [3.2, 3.4, 3.5, 3.4, 3.3, 3.4, 3.1, 3.3, 3.4, 3.6, 3.4, 3.3, 3.4, 3.2, 3.1, 3.2, 3.1, 3.2], "HSE06": [2.9, 3.0, 3.0, 3.0, 3.0, 3.0, 2.8, 2.9, 3.0, 3.1, 3.0, 2.9, 3.0, 2.8, 2.8, 2.8, 2.8, 2.8], "PBEsol": [2.8, 3.4, 3.3, 3.3, 2.9, 3.2, 2.6, 3.2, 3.2, 3.6, 3.0, 3.1, 3.4, 2.8, 2.7, 2.9, 2.9, 3.0]}, "standard_deviation_of_single_slips_r2SCAN_mJ_per_m2": 0.1, "at_the_fault_r2SCAN": {"on_the_coarser_mesh_mJ_per_m2": 3.3, "expansion_along_the_normal_ang": 0.01, "bonds_across_a_plane": {"Cd–Te": {"count": 18.0, "mean_ang": 2.841}, "Mg–Te": {"count": 18.0, "mean_ang": 2.8}}}, "before_the_slip_r2SCAN": {"a_ang": 6.511, "a_over_the_host's": 0.993, "bonds_in_the_cell": {"Cd–Te": {"count": 144.0, "mean_ang": 2.839}, "Mg–Te": {"count": 144.0, "mean_ang": 2.8}}, "mean_bader_charges_e": {"Mg": 1.6, "Cd": 0.63, "Te": -1.12}, "cell_ang": [[13.813, -7.975, 0.0], [0.0, 15.949, 0.0], [0.0, 0.0, 22.556]], "atoms_ang": ["Mg 2.291 1.309 0.465", "Cd 4.608 5.322 0.464", "Cd 6.890 1.323 0.461", "Cd 9.226 5.320 0.459", "Mg 11.522 1.347 0.467", "Mg 0.001 13.299 0.457", "Mg 2.309 9.312 0.472", "Mg 4.588 -2.650 0.467", "Cd 6.908 9.298 0.482", "Cd 9.210 -2.656 0.486", "Mg 11.523 -6.663 0.486", "Cd 0.002 5.323 0.479", "Te 2.269 1.342 3.265", "Te 4.637 5.334 3.298", "Te 6.898 1.321 3.295", "Te 9.209 5.355 3.300", "Te 11.512 1.303 3.264", "Te -0.036 13.311 3.257", "Te 2.339 9.320 3.270", "Te 4.600 -2.701 3.265", "Te 6.911 9.304 3.327", "Te 9.241 -2.682 3.326", "Te 11.511 -6.644 3.288", "Te -0.020 5.302 3.322", "Cd 4.585 2.660 4.246", "Mg 6.915 6.657 4.236", "Cd 9.216 2.670 4.227", "Mg 11.509 6.661 4.213", "Cd 0.005 10.636 4.217", "Cd 2.300 -1.335 4.223", "Mg 4.614 10.625 4.245", "Cd 6.904 -1.353 4.238", "Mg 9.218 -5.333 4.221", "Mg 11.515 -1.322 4.223", "Mg -0.012 2.650 4.224", "Cd 2.303 6.651 4.239", "Te 4.600 2.658 7.090", "Te 6.864 6.630 7.036", "Te 9.174 2.681 7.065", "Te 11.507 6.657 7.009", "Te 0.030 10.652 7.054", "Te 2.335 -1.353 7.063", "Te 4.603 10.624 7.049", "Te 6.871 -1.355 7.077", "Te 9.179 -5.304 7.023", "Te 11.514 -1.320 7.019", "Te 0.036 2.672 7.022", "Te 2.340 6.632 7.079", "Cd 0.010 0.001 7.984", "Mg 2.306 3.987 7.993", "Mg 4.602 0.008 7.973", "Mg 6.887 4.000 7.996", "Cd 9.198 -0.002 7.985", "Cd 11.511 3.994 7.994", "Cd 0.011 7.976 7.999", "Mg 2.322 11.956 7.990", "Mg 4.610 7.987 8.001", "Mg 6.894 -4.002 7.979", "Cd 9.189 7.971 7.985", "Cd 11.512 -3.996 7.977", "Te 0.002 -0.033 10.821", "Te 2.308 4.029 10.792", "Te 4.607 0.000 10.772", "Te 6.899 4.038 10.797", "Te 9.212 0.004 10.821", "Te 11.508 4.029 10.833", "Te 0.028 7.961 10.838", "Te 2.266 11.934 10.791", "Te 4.598 7.977 10.807", "Te 6.902 -4.034 10.776", "Te 9.171 7.954 10.824", "Te 11.542 -3.984 10.814", "Cd 2.304 1.349 11.739", "Mg 4.602 5.331 11.745", "Cd 6.899 1.357 11.750", "Mg 9.200 5.314 11.756", "Cd 11.527 1.345 11.762", "Mg 0.010 13.280 11.758", "Mg 2.313 9.302 11.745", "Cd 4.594 -2.673 11.726", "Mg 6.888 9.289 11.741", "Cd 9.199 -2.676 11.746", "Cd 11.498 -6.659 11.754", "Mg 0.010 5.313 11.746", "Te 2.334 1.348 14.575", "Te 4.579 5.306 14.549", "Te 6.911 1.375 14.590", "Te 9.238 5.302 14.557", "Te 11.512 1.367 14.603", "Te -0.031 13.275 14.559", "Te 2.268 9.282 14.547", "Te 4.597 -2.660 14.562", "Te 6.929 9.309 14.538", "Te 9.207 -2.691 14.583", "Te 11.481 -6.673 14.597", "Te 0.032 5.327 14.543", "Mg 4.611 2.676 15.513", "Cd 6.909 6.635 15.505", "Mg 9.212 2.669 15.514", "Mg 11.511 6.633 15.521", "Mg 0.014 10.637 15.504", "Cd 2.280 -1.330 15.516", "Cd 4.594 10.612 15.499", "Cd 6.908 -1.311 15.507", "Mg 9.202 -5.328 15.510", "Cd 11.521 -1.326 15.497", "Cd -0.007 2.656 15.502", "Mg 2.309 6.647 15.498", "Te 4.644 2.644 18.312", "Te 6.911 6.644 18.353", "Te 9.215 2.704 18.313", "Te 11.509 6.643 18.327", "Te -0.028 10.658 18.302", "Te 2.294 -1.293 18.357", "Te 4.592 10.599 18.336", "Te 6.875 -1.310 18.346", "Te 9.199 -5.360 18.305", "Te 11.515 -1.334 18.334", "Te 0.007 2.619 18.340", "Te 2.335 6.657 18.297", "Mg -0.019 -0.017 19.282", "Cd 2.318 3.986 19.259", "Mg 4.593 0.015 19.274", "Mg 6.912 3.990 19.245", "Cd 9.205 0.022 19.265", "Mg 11.507 4.000 19.265", "Cd 0.019 7.985 19.271", "Cd 2.293 11.969 19.282", "Mg 4.616 7.960 19.263", "Cd 6.907 -3.993 19.268", "Mg 9.213 7.959 19.258", "Cd 11.503 -4.008 19.270", "Te -0.006 -0.006 22.087", "Te 2.303 3.952 22.097", "Te 4.566 -0.017 22.074", "Te 6.915 3.990 22.043", "Te 9.240 0.021 22.103", "Te 11.549 3.976 22.065", "Te 0.010 8.007 22.112", "Te 2.296 11.964 22.127", "Te 4.579 7.995 22.060", "Te 6.877 -3.967 22.105", "Te 9.239 7.998 22.060", "Te 11.511 -4.026 22.105"]}, "run_times": ["r²SCAN relaxation of the perfect crystal, in the DFT code (2 atoms): 9 s on 8 vCPUs (AMD EPYC).", "r²SCAN relaxation and single point of the perfect alloy, in the DFT code, 3 runs (144 atoms): 713 to 771 s each on 16 vCPUs (AMD EPYC).", "r²SCAN relaxation and single point of the alloy, slipped on one plane, in the DFT code, 54 runs (144 atoms): 350 to 1,686 s each on 16 vCPUs (AMD EPYC, AMD EPYC 9755, Intel Xeon, Intel Xeon 6975P-C).", "HSE06 single points on r²SCAN's structures, in the DFT code (144 atoms): 421 s on one H100.", "PBEsol search for the perfect crystal's volume, in the DFT code (2 atoms): 4 s on 8 vCPUs (AMD EPYC).", "PBEsol single points on r²SCAN's structures, in the DFT code, 19 runs (144 atoms): 104 to 387 s each on 16 vCPUs (AMD EPYC, AMD EPYC 9755, Intel Xeon, Intel Xeon Platinum 8488C)."]}